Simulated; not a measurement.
{"formula": "Zr4Ti2In3C3", "space_group": "C2/c", "property": "Bader charges", "method": {"name": "r²SCAN, with Bader's analysis of the density", "program": "our DFT code", "known_error": "In our tests on over 100 crystals, our DFT code's and VASP's mean charges of an element differed by 0.01 e in the median, and by about 0.3 e at most, in perchlorates, where our DFT code's match a calculation with all the electrons."}, "notes": ["A Bader charge is not an oxidation state: in a salt it's usually smaller, and in an alloy it also counts how the atoms share the space.", "Our own script averages the atoms' charges, and gives any maximum of the density on a bond between two like atoms of a non-metal or metalloid to those atoms.", "Electrons between the atoms, as in an electride, count as an atom's unless the density has a maximum there."], "values": {"mean_charges_e": {"Zr": 1.6, "Ti": 1.47, "In": -0.91, "C": -2.2}, "mean_basin_volumes_Å3": {"Zr": 14.3, "Ti": 10.8, "In": 28.1, "C": 14.6}}, "structure": {"cell": {"a": 9.868, "b": 5.696, "c": 15.105, "beta": 102.57}, "sites": [["Zr", "8f", 0.1117, 0.0814, 0.0846], ["Zr", "8f", 0.2208, 0.0841, 0.4154], ["Ti", "8f", 0.0594, 0.4159, 0.9258], ["In", "4e", 0, 0.8965, 0.25], ["In", "8f", 0.1567, 0.4264, 0.2495], ["C", "4c", 0.25, 0.25, 0], ["C", "8f", 0.0804, 0.2587, 0.5]], "relaxed_in": "r²SCAN", "starting_structure": "a calculated one from the Open Quantum Materials Database"}, "ground_state": {"method": "r²SCAN", "program": "our DFT code", "energy_above_hull_meV_per_atom": 22, "magnetic_order": "none"}, "run_times": {"this_property": ["Our DFT code, r²SCAN single point with Bader charges (24 atoms, 225 k-points): 60 s on 16 vCPUs (Intel Xeon)."]}}